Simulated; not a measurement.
{"formula": "La2CoSi3", "space_group": "P6/mmm", "property": "surface energy and work function", "of": {"face": "(2 0 -2 1)", "termination": "CoSi3, with 4 La at 0.46 Å beneath it as cut"}, "method": {"name": "r²SCAN on a slab", "program": "dft", "known_error": "In our r²SCAN tests on four faces of Fe and Ni, work functions were 0.25 to 1.0 eV too low, and Fe's mean surface energy matched measurement; other magnets' are untested."}, "notes": ["The slab was started in the crystal's magnetic order, and no other was tried at the face.", "The surface stress is rough: in our test on one face of a metal, it went from 0.8 to 1.9 N/m with the mesh and the thickness.", "The moments are sizes, for each element's outermost atoms, however deep those lie. Each is within a sphere whose radius is about 0.4 of its atom's shortest bond, so a change in that bond at the face changes the value by that alone.", "The cut breaks 19.6 La–Si (3.19 to 3.27 Å), 6.5 La–Co (3.22 to 3.23 Å), 2.2 Co–Si (2.29 Å) and 2.2 Si–Si (2.41 Å) bonds per nm², for the two new faces together.", "The slab is bare and stoichiometric. A learned potential (PET-OMat) chose its cut and starting positions, from which r²SCAN relaxed it. A reconstruction may have been missed, and no other thickness was tried."], "caution": "Some of these results are doubtful; see the notes after them.", "structure": {"cell": {"a": 8.142, "c": 4.402}, "sites": [["La", "1a", 0, 0, 0], ["La", "3f", 0.5, 0, 0], ["Co", "2d", "1/3", "2/3", 0.5], ["Si", "6m", 0.1712, 0.3424, 0.5]], "relaxed_in": "r²SCAN", "starting_structure": "a guess, made by putting other elements into a structure that a learned potential had relaxed, and scaling its cell", "slab": {"atoms": 96, "thickness_A": 11.0, "surface_cell": {"a": 12.0, "b": 16.28, "gamma": 109.9}}}, "values": {"surface_energy_J_per_m2": 1.15, "work_function_eV": 3.42, "tensile_surface_stress_averaged_over_directions_N_per_m": 1.0, "outer_atoms_move_out_from_slab_middle_A": {"Si": -0.14, "Co": -0.87}, "moment_within_spheres_of_topmost_atoms_μB": {"Co": 0.75}, "their_moment_within_spheres_in_the_crystal_μB": {"Co": 0.95}}, "ground_state": {"method": "r²SCAN", "program": "dft", "energy_above_hull_meV_per_atom": 0, "magnetic_order": "antiferromagnetic"}, "notes_on_the_results": {"notes": ["Those differ slightly, which adds to the error of any difference between the runs, and can by itself fail a check.", "Relaxing forms new La–Co bonds of 2.45 Å in place of severed ones.", "The remaining notes are on the crystal's structure and ground state.", "Only some starts reach its moments, and DFT often gives such a metal moments that the real one lacks, so this one's may not be real.", "In its magnetic order, a distortion shifts atoms by up to 0.01 Å, which is averaged out in the structure that is given."]}, "run_times": {"this_property": ["The learned potential PET-OMat, first guess at the structure, which DFT may not use (24 atoms): 23 s on 4 vCPUs (Intel Xeon).", "The learned potential PET-OMat, screening and relaxations of candidate slabs, 4 runs: from 28 s (at most 96 atoms, 1 face) to 91 s (at most 96 atoms, 8 faces) on 16 vCPUs (Intel Xeon), summing to 3.8 min.", "r²SCAN relaxation in a fixed cell, 3 runs (spin-polarised, cell with vacuum): from 2.2 min (48 atoms, 25 k-points, 6 steps) to 9.8 min (96 atoms, 12 k-points, 7 steps) on 16 vCPUs (Intel Xeon), summing to 17 min.", "r²SCAN single point, 8 runs (spin-polarised): from 37 s (24 atoms, 455 k-points) to 15 min (72 atoms, 28 k-points, cell with vacuum) on 16 vCPUs, summing to 39 min.", "r²SCAN relaxation in a fixed cell, with its SCF unconverged (24 atoms, 45 k-points, spin-polarised, cell with vacuum): 8.1 min on 16 vCPUs (Intel Xeon).", "r²SCAN relaxation in a fixed cell (24 atoms, 45 k-points, spin-polarised, cell with vacuum, 5 steps): 29 min on 32 vCPUs (Intel Xeon).", "Together these used 34 vCPU-hours.", "These runs were for 4 cuts of its faces together."]}}